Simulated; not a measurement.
{"film": "amorphous Ga–Zn oxide (Ga:Zn = 1:2)", "defect": "an oxygen vacancy", "series": "Oxygen vacancies in amorphous Ga–Zn oxide (Ga:Zn = 1:2), from site to site", "method": "Plane-wave PAW DFT in our DFT code, at the one k-point (¼, ¼, ¼) and at the film's own fixed lattice. r²SCAN found the structures, with the middle of a smooth cutoff at 330 eV in the searches and then at 540 eV. HSE06, DD-PBE0 and HISS are single points at those structures, at 510 eV. DD-PBE0 has 1/ε∞ = 0.302 of exact exchange, by the film's calculated ε∞, and HISS is a double range-separated hybrid. An even number of electrons was relaxed without spin, and then tested for a lower magnetic state in r²SCAN, but in the hybrids only at saddles with a narrow gap. \"HSE06, relaxed\" is no single point, but has each structure converged again in HSE06. At each charge DFT relaxed starting structures about the site, and for a full shell that stayed there a learned potential proposed more. The lowest form at the site was taken, which needn't be the lowest in the cell. Where hops were searched, it then settled, step by step, into any lower minimum that it reaches with its electrons kept, either over less than 0.2 eV or, if that minimum is no hop away, by a way no higher than its lowest hop. Values are for the settled form unless they say otherwise. A vacancy lies at that O site of the perfect film which is left over when all O are matched to those by the least movement, so it can move while trapped electrons stay on some of the same metals. An ionised one often settles at another site, and its main level then includes that move. Annealing, which wasn't done, would let an ionised one find lower sites and the glass close up further about it, and so raise its levels. A formation energy has the Fermi level at the conduction edge, counts O from ½O₂ and H from ½H₂ at rest, and has Kumagai and Oba's correction for a charge's images. A level (q/q′) is the Fermi level at which those charges tie. Levels are counted from the same method's conduction edge in the perfect cell, with its atoms at rest, so a negative one is in the gap and a positive one in the band. That edge is at Γ, from a 2×2×2 mesh. Electrons that spread over more than a quarter of the atoms are the band's, and give no value. Atoms' shares and charges, lengths and harmonic wavenumbers are r²SCAN's. A free energy adds the ideal gas and three modes for each atom that comes or goes, and no other change in the film's vibrations or edges. To see whether the glass itself had relaxed, each full shell's form was undone, with any missing O put back in the best of up to 25 holes. A form one hop away wasn't, and may include such a gain. It's the end of one of the lowest few hops, and others may end lower. In, Ga and Zn count as bonded to O within 2.65, 2.35 and 2.5 Å, and to H within 2.45, 2.2 and 2.25. A bond to O is broken or made if it passes that by 0.15 Å on both sides. Coordinates are in Å from the O, the vacant site, the H or the middle of two H.", "film's_making": "The film is modelled by 7 cubic, periodic and stoichiometric cells of 156 atoms, with no surface and no hydrogen of their own. A learned potential cooled each from a melt, at 30 K/ps from 1,900 to 700 K, at no pressure. Most compositions were cooled more slowly, but those like this one then tend to crystallise. 1 more of this film's cells was dropped for beginning to crystallise. r²SCAN relaxed the cells to zero pressure, though a cube keeps a shear stress of about 1 GPa, and aged them: it put a vacancy (neutral, and +2) or a proton at each O, or a hydride beside each metal atom, relaxed, undid that and relaxed again, and kept any form that was over 0.04 eV lower with no O–O or metal–metal bond. A wider search can still find lower ones. A sputtered or ALD film isn't made so, and its structure may differ.", "known_errors": "At 34 sites r²SCAN's search was repeated with twice the effort and another seed. Of their 60 forms, 49 kept their energy within 0.05 eV. Seven came out lower, by up to 0.4 eV (about 30% of r²SCAN's gap), and four higher, by up to 0.75. Forms in five compositions were relaxed again in cells eight times as large, in r²SCAN at the lower cutoff and with no new search. Some bare vacancies then gave their electrons to the band, and fell by 0.4 to 1.5 eV (30% of r²SCAN's gap or more), so the small cell can hold forms that a film wouldn't. They were all three neutral ones whose filled level lay within 0.3 eV of the conduction edge, three of 13 from there to 0.7, and seven of nine at +1 within 0.6, but none of 13 deeper forms. With electrons kept at the defect, 39 levels moved by 0.05 eV (root mean square; 4% of that gap), and 81 formation energies by 0.06, but 20 others, in which more than five atoms move over 0.5 Å, by 0.18 (15%). At the same structures, 16 r²SCAN levels differed in VASP by 0.04 eV, and 40 formation energies by 0.07 (root mean squares; 3 and 5% of the gap). From each method's conduction edge, 29 levels lay on average 0.57 eV higher in r²SCAN than in the RPA with G₀W₀'s edge, and 0.40 higher in HSE06 (19 and 14% of G₀W₀'s gap). DD-PBE0's and HISS's differed from the RPA's by 2 and 5% of it (root mean squares), though their gaps are 17% wider. Where the ionised vacancy barely stays at its site, how far it settles depends on the search. ", "lab_check": "We found no measured thermodynamic level or formation energy of this defect in an amorphous film, so those and their trends with composition are unchecked. In crystalline ZnO, each method makes the vacancy deep, with no stable +1 charge, as is observed. Its filled level's depth there was 32% (1.0 eV) less than its absorption peak's energy in HSE06, which misses our bar of 0.8 eV, and 9 to 11% less in DD-PBE0 and HISS. With no bar set, 53 neutral vacancies' filled levels in amorphous InGaZnO₄ were compared with the mean optical depths of states in two sorts of transistor, which were put down to vacancies only by comparison with DFT. On average HSE06's were 17 and 31% too shallow, DD-PBE0's 36 and 13% too deep, and HISS's within 15%. HSE06's gap of amorphous InGaZnO₄ is 21% under measured ones, and DD-PBE0's and HISS's are 8 to 9% over.", "cell": {"atoms": "Ga24 Zn48 O84", "side_Å": 12.45, "film's_density_g/cm³": 5.14}, "site": "cell 2, site 131 (Ga2Zn), an O that was chosen at random, apart from its cell's others", "that_O_in_the_perfect_film": {"its_metals_(and_how_many_O_each_has)": "Ga at 1.83 Å (4 O), Ga at 1.85 Å (4 O), Zn at 1.99 Å (5 O)", "Bader_charge_e": -1.33, "electron's_potential_energy_over_the_mean_at_O_eV": -0.39, "atoms_within_3.5_Å_xyz": "O 0.00 0.00 0.00; Ga 1.71 0.39 0.52; Ga -1.42 0.68 0.96; Zn -0.63 -1.55 -1.09; Zn 0.57 0.75 -2.36; O 2.17 1.24 -1.10; O -2.23 1.90 -0.07; O 1.33 -2.39 -1.19; O -0.73 1.48 2.49; O -2.47 -0.75 1.53; O -2.47 -1.06 -1.44; O 2.61 -0.90 1.35; O 2.04 2.04 1.32; O -0.83 -3.04 0.36; O -0.08 -0.96 -3.08; O -0.69 2.17 -2.66"}, "cell's_gap_eV": {"r²SCAN": 1.56, "HSE06": 2.76, "DD-PBE0": 3.97, "HISS": 3.69, "HSE06, relaxed": 2.79}, "calculated_static_permittivity_in_the_correction": 10.6, "charges": [{"charge": "+2", "starting_structures": "29, of which 5 went to another place or bonding", "has_settled_at_another_O_site": {"its_metals_(and_how_many_O_each_has)": "Ga at 1.85 Å (4 O), Zn at 1.98 Å (4 O), Zn at 2.02 Å (4 O), Ga at 2.17 Å (5 O)", "Bader_charge_e": -1.32, "electron's_potential_energy_over_the_mean_at_O_eV": -0.07}, "from_the_chosen_site_Å": 2.98, "film's_change": {"furthest_move": "O by 2.66 Å", "move_over_0.5_Å": "9 O, 7 Zn and 3 Ga", "bonds_broken": "2 Ga–O and 9 Zn–O", "bonds_made": "3 Ga–O and 10 Zn–O"}, "atoms_within_3.5_Å_xyz": "O 1.11 0.45 0.96; Zn 1.07 0.69 -0.99; Zn -1.03 1.30 1.36; Ga 0.59 -0.95 2.08; O -1.30 -0.70 1.89; O 0.73 -0.83 -2.42; O -1.67 0.53 -2.20; Ga -1.08 -1.17 -2.40; O -1.80 -2.30 -1.11; Zn -2.58 -1.68 0.58; O -2.40 2.05 0.30; O 1.22 -2.61 1.65; O 0.98 2.33 -2.16; O 3.00 1.02 -1.13; Zn 2.96 1.00 1.55", "formation_energy_eV": {"r²SCAN": 3.7, "HSE06": 3.95, "DD-PBE0": 5.0, "HISS": 4.97, "HSE06, relaxed": 3.99}, "of_which_the_images'_correction_in_r²SCAN_eV": 0.43, "formation_energy_at_the_chosen_site,_before_it_settles_eV": {"r²SCAN": 5.03, "HSE06": 5.44, "DD-PBE0": 6.57, "HISS": 6.62, "HSE06, relaxed": 5.46}}, {"charge": "+1", "starting_structures": "3, of which 1 gave electrons to the conduction band", "trapped_electrons": {"of_the_highest_filled_level": "Ga with 3 O has 26% (and gains 0.50 e), Zn with 4 O has 14% (and gains 0.20 e)", "closest_of_those_metals": "Ga–Zn at 2.89 Å, against 3.13 in the perfect film"}, "film's_change": {"furthest_move": "Ga by 1.37 Å", "move_over_0.5_Å": "1 Ga, 3 Zn and 3 O", "bonds_broken": "2 Zn–O", "bonds_made": "1 Ga–O and 3 Zn–O"}, "trapped_electrons'_Kohn–Sham_level_eV": {"r²SCAN": -1.04, "HSE06": -1.75, "DD-PBE0": -2.85, "HISS": -2.38, "HSE06, relaxed": -1.7}, "formation_energy_eV": {"r²SCAN": 4.91, "HSE06": 5.08, "DD-PBE0": 5.71, "HISS": 5.92, "HSE06, relaxed": 5.09}, "of_which_the_images'_correction_in_r²SCAN_eV": 0.14}, {"charge": "0", "starting_structures": "31", "trapped_electrons": {"of_the_highest_filled_level": "Ga with 3 O has 11% (and gains 0.64 e), Ga with 3 O has 9% (and gains 0.57 e)", "closest_of_those_metals": "Ga–Ga at 2.52 Å, against 3.18 in the perfect film"}, "film's_change": {"furthest_move": "Ga by 0.36 Å"}, "atoms_within_3.5_Å_xyz": "Ga 1.36 0.34 0.53; Ga -1.12 0.59 0.93; Zn -0.62 -1.56 -1.13; O 2.02 1.13 -1.10; Zn 0.60 0.77 -2.52; O -2.07 1.81 -0.03; O -2.35 -0.72 1.51; O 1.27 -2.32 -1.18; O 2.48 -0.86 1.29; O -2.42 -1.03 -1.44; O -0.71 1.50 2.54; O 1.99 2.00 1.30; O -0.83 -3.01 0.36; O -0.08 -0.95 -3.13", "trapped_electrons'_Kohn–Sham_level_eV": {"r²SCAN": -1.51, "HSE06": -2.43, "DD-PBE0": -3.55, "HISS": -3.14, "HSE06, relaxed": -2.42}, "formation_energy_eV": {"r²SCAN": 4.0, "HSE06": 3.85, "DD-PBE0": 3.97, "HISS": 4.29, "HSE06, relaxed": 3.85}}], "level_(+2/0)_from_the_conduction_edge_eV": {"r²SCAN": 0.15, "HSE06": -0.05, "DD-PBE0": -0.51, "HISS": -0.34, "HSE06, relaxed": -0.07}, "stable_charge_at_the_conduction_edge,_before_any_hop": {"r²SCAN": "+2", "HSE06": "0", "DD-PBE0": "0", "HISS": "0", "HSE06, relaxed": "0"}, "those_methods_agree_on_it": false, "levels_with_every_charge_at_the_chosen_site_eV": {"(+2/0)": {"r²SCAN": -0.52, "HSE06": -0.79, "DD-PBE0": -1.3, "HISS": -1.16, "HSE06, relaxed": -0.81}, "(+2/+1)": {"r²SCAN": -0.13, "HSE06": -0.36, "DD-PBE0": -0.86, "HISS": -0.7, "HSE06, relaxed": -0.37}, "(+1/0)": {"r²SCAN": -0.91, "HSE06": -1.23, "DD-PBE0": -1.73, "HISS": -1.62, "HSE06, relaxed": -1.25}}, "correlation_energy_U_there,_the_second_electron's_level_less_the_first's_eV": {"r²SCAN": -0.78, "HSE06": -0.87, "DD-PBE0": -0.87, "HISS": -0.92, "HSE06, relaxed": -0.88}, "notes": ["At charge +2, the film doesn't go back once the defect is undone, but in r²SCAN stays 1.19 eV over where it began."], "note_on_the_runs": "A run of rough relaxations has up to four, with the time of all and the steps of the longest.", "run_times": ["rough r²SCAN relaxations of a search, in our DFT code, 36 runs (155 to 156 atoms): 52 to 1,605 s each on 4 vCPUs (AMD EPYC, Intel Xeon).", "relaxations with a learned potential, and not DFT, 2 runs (155 atoms): 5 s each on one shared H100.", "r²SCAN relaxation and single point, in our DFT code, 6 runs (155 to 156 atoms): 137 to 448 s each on 8 vCPUs (AMD EPYC, Intel Xeon).", "single points in HSE06, DD-PBE0, HISS, with the search for lower states, in our DFT code, 3 runs (155 atoms): 35 to 47 s each on one H100.", "HSE06 relaxation and single point, in our DFT code, 3 runs (155 atoms): 20 to 25 s each on one H100.", "single points in HSE06, DD-PBE0, HISS, with the search for lower states, in our DFT code, 2 runs (155 to 156 atoms): 1,598 to 7,157 s each on 16 vCPUs (AMD EPYC 9755, Intel Xeon).", "HSE06 relaxation and single point, in our DFT code, 2 runs (155 to 156 atoms): 1,850 to 3,529 s each on 16 vCPUs (AMD EPYC 9755, Intel Xeon).", "the molecule O₂ in each method, in our DFT code (2 atoms): 43 s on one H200.", "r²SCAN force constants by finite differences, in our DFT code (156 atoms): 196 s on 8 vCPUs (AMD EPYC).", "single points in r²SCAN, HSE06, DD-PBE0, HISS, with the search for lower states, in our DFT code (156 atoms): 100 s on one H100.", "single points in HSE06, with the search for lower states, in our DFT code (156 atoms): 37 s on one H100."]}